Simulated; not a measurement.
{"formula": "Y2IrZn", "space_group": "P2_1/m", "property": "optical response and colour of a metal", "method": {"name": "r²SCAN", "program": "dft", "known_error": "In our tests on 21 metals, its reflectance near 633 nm missed the measured one by 4 percentage points in the median, but by 19 to 28 in copper, TiN and AuAl₂, and in an earlier test by 38 in VN."}, "notes": ["The spectrum is that of independent particles, without local fields or spin–orbit coupling. The free electrons' damping isn't calculated, but taken as 0.1 eV. The transitions between bands are smeared by 0.1 eV, and their lifetimes, which would smooth peaks and dips, are left out.", "A reflectance is a flat surface's at normal incidence, and the colour is that of its mirror reflection in daylight. They and ε are means over polarisations. The film is free-standing and has that mean ε, and the sunlight is AM1.5G. The sphere is far smaller than the wavelength, and a value for a range is a mean over photon energy.", "The lowest plasmon is taken as the first energy at which ε₁ rises through zero with an ε₂ under 2, or under 5 if that zero is sharp. The strongest peak of energy loss can lie far higher. Over 8 eV ε₁ often grazes zero, so the plasmon can be many eV wide, and another zero could have counted. Its energy hasn't been tested against measurement."], "caution": "The crystal's structure or ground state is in some doubt; see the notes after the results.", "structure": {"cell": {"a": 5.668, "b": 4.338, "c": 7.774, "beta": 111.33}, "sites": [["Y", "2e", 0.2112, 0.25, 0.4387], ["Y", "2e", 0.23, 0.25, 0.9202], ["Ir", "2e", 0.6401, 0.25, 0.2828], ["Zn", "2e", 0.6538, 0.25, 0.7858]], "relaxed_in": "r²SCAN", "starting_structure": "a calculated one from the Alexandria database"}, "values": {"unscreened_plasma_energy_of_free_electrons_eV": 3.45, "least_unscreened_plasma_energy_over_polarisations_eV": 2.59, "polarisation_of_plasmon_and_onset": "in the direction in which the crystal conducts best", "lowest_plasmon_eV": 12.76, "interband_onset_eV": null, "reflectance_percent": {"450 nm": 47, "550 nm": 47, "633 nm": 53, "650 nm": 54}, "permittivity_at_633_nm": {"ε1": -3.1, "ε2": 14}, "interband_ε2": {"0.5 eV": 82, "0.75 eV": 50, "1 eV": 36, "1.25 eV": 27, "1.5 eV": 19, "2 eV": 13, "3 eV": 12, "5 eV": 6.0}, "plasmonic_quality_−ε1/ε2_at_633_nm": 0.22, "colour_CIELAB": {"L*": 75, "a*": 5, "b*": 1, "C*": 5}, "sunlight_absorbed_by_an_opaque_piece_percent": 41, "daylight_through_a_10_nm_film_percent": 34, "width_of_hyperbolic_range_eV": 0.0, "absorption_of_a_small_sphere_in_water_um2_per_um3": {"400 to 700 nm": 20, "700 to 1350 nm": 6.1}, "mean_interband_ε2_from_800_to_2500_nm": 39}, "ground_state": {"method": "r²SCAN", "program": "dft", "energy_above_hull_meV_per_atom": 9, "magnetic_order": "none"}, "notes_on_the_results": {"notes": ["The DFT code found the electrons' ground state again for the spectrum, with its own PAW datasets, at the structure that an earlier build had relaxed. The spectrum's ε₁ includes, at each photon energy, the part from the empty bands above those that are summed, and from the atoms' cores where their datasets allow that.", "The free electrons' plasma energy is 3.45 eV (4.1 along b, 3.5 at 7° from c and 2.6 nearly perpendicular to the bc plane). The plasmon is given for light polarised in the direction in which the crystal conducts best. That polarisation's ε₁ first rises through zero at 5.65 eV, but with an ε₂ of 4.6 that is too damped to count as a plasmon. With such a loss a zero counts only if its width is under a fifth of its energy, and this one's width is 2.40 eV. The lowest zero that is sharp, or has little loss, is the plasmon at 12.76 eV.", "For light polarised in the direction in which the crystal conducts best, the ε₂ of the transitions between bands is already over 1 at 0.3 eV, the lowest energy that is looked at, so no onset is given. A clear window, in which it stays under 1 just above the plasmon, is looked for only where the plasmon lies under 5 eV.", "At 633 nm, depending on the polarisation, the reflectance runs from 52 to 54%, a contrast of 2 points.", "The absorption of a small sphere of it in water has no strong, clear peak between 0.5 and 5 eV, but rises to 79 μm² per μm³ by 5 eV. The sphere's plasmon needs ε₁ near −3.5 and a small ε₂.", "From 2.27 eV to 3.10 eV, ε₁ is negative for one polarisation and positive for another, and that is the widest of several such stretches. But to count as hyperbolic it has to be larger in size than ε₂ in both, and no such range is 0.05 eV wide. Within that stretch it comes nearest at 2.80 eV, where ε is −2.9 + 13i along b and 2.6 + 11i nearly perpendicular to the bc plane.", "The remaining notes are on the crystal's structure and ground state.", "Learned potentials relaxed some other structures of this formula and put them higher, and DFT didn't calculate them, so one may still be lower."]}, "run_times": {"this_property": ["r²SCAN single point with independent-particle optics (8 atoms, 324 k-points, 83 empty bands, k·p interpolation between the k-points): 64 s on 16 vCPUs (Intel Xeon)."]}}